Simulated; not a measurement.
{"defect": "interstitial H", "place": "5.7 Å into the GaAs from interface 1, the (001) interface of GaAs under Al₀.₂₅Ga₀.₇₅As", "stack": "Al₀.₂₅Ga₀.₇₅As on GaAs(001)", "series": ["interstitial H in a stack of Al₀.₂₅Ga₀.₇₅As on GaAs(001), by its depth at interface 1, the (001) interface of GaAs under Al₀.₂₅Ga₀.₇₅As"], "model": "The clean cell has 192 atoms and is 11.3 × 11.3 Å in the plane. It repeats 18 Å of GaAs and 16 Å of Al₀.₂₅Ga₀.₇₅As, with no vacuum. The cell is a coherent (001) superlattice of 18 Å of GaAs and 16 Å of Al₀.₂₅Ga₀.₇₅As, with GaAs's r²SCAN lattice constant in the plane (a = 5.668 Å). An alloy is ordered, so that each site's four neighbours have their sublattice's mean composition, and its band edges differ somewhat from a random one's. The alloy's cation planes are in turn pure Ga and half Al, so its nearest Al lies 3.5 Å from interface 1 and 0.7 Å from interface 2. It was built from the ideal lattices, and r²SCAN relaxed its atoms and its period.", "method": "Plane-wave PAW DFT in our DFT code, with waves that fade out about a cutoff of 510 eV and end at 561, the one k-point (¼, ¼, ¼) and 0.01 eV of Gaussian smearing. The meta-GGA r²SCAN and the screened hybrid HSE06 each relaxed all the atoms, at a fixed lattice. The learned potential PET-MAD, which knows no charge, relaxed 74 starts near this site and proposed 32 forms. Rough neutral single points, and then the relaxed states' orbitals, suggested which charges could be stable with the Fermi level between about -0.3 and 1.5 eV on HSE06's scale below. No charge past ±4 was tried, nor past ±2 in a cell that differs from the clean one only by an O atom or an added H. r²SCAN relaxed the likeliest forms, and some that were built by rule, with the charge +1, 0 or −1. In each charge that it held, it also relaxed any new form among the lowest two that another learned potential found from those forms and 32 or more distortions. That search had two rounds, whose starts and forms are counted together, repeats included. The second had more and other distortions, and handed up to twice as many forms to r²SCAN. HSE06 relaxed the lowest of them and further starts, with the charge +1, 0 or −1. Each charge's lowest state was then solved again, in every functional, with a free spin and a search for lower electronic states. A charge counts only if it stays at the defect. Its periodic images are removed by this study's own solution of Komsa and Pasquarello's model, with a Gaussian charge and a fitted dipole between layers of calculated permittivity, lined up at the far atoms. As a check, HSE06 relaxed each state again in a cell of twice the area, without that search. A layer's band edges are calculated apart, in the same functional on a k-mesh, and lined up by the potential at its inner atoms. They are the bulk material's, and lack a thin layer's confinement, though a monolayer's are those of the lone sheet. A crystal's have r²SCAN's shift from spin–orbit coupling, which nothing else has, and a glass's lie in the tails of its bands. No energy has vibrations or temperature.", "known_errors": "Against 10 measured levels of dangling bonds at Si and SiC under SiO₂, HSE06 was 0.58 eV off on average (28% of the gap). That failed our check, as it did no better between like cases than predicting no change. On Si its +1/0 levels were on average 0.31 eV too low (28%), and its 0/−1 levels 0.13 eV too high (12%). On SiC those of a C adatom over a second-layer C, which may not be the measured centre, were 2.01 eV too high (62%). Against 46 measured levels of main-group defects in bulk crystals, placed in the middle of such stacks' channels, HSE06 gave a value for 43, and was 0.13 eV off on average (7% of the gap). That missed our marks, but beat predicting no change between like cases. Against 24 measured levels of transition metals placed likewise, HSE06 was 0.18 eV off on average (13% of the gap). That passed our check. Against 7 measured valence offsets of heterojunctions, HSE06 was 0.12 eV off on average (23% of their size). That missed our marks, but beat predicting no change between like cases. HSE06's isotropic hyperfine couplings were a median of 22% from 9 measured ones. That missed our marks, but beat predicting no change between like cases. A 4×4 k-mesh moved r²SCAN's formation energies of seven defects by up to 0.03 eV (about 1%) in a stack on Si that is 12 Å wide, and a Si vacancy's by 0.18 eV (about 5%) in one of 11 Å. The search for forms had one round unless the method says two, and it can miss a lower one, above all in a glass. After one round, a harder search put some charge over 0.1 eV lower in r²SCAN in 18 of 70 random defects, by 0.55 eV on average (19% of those formation energies) and up to 1.3. After two, a third round did so in 8 of 50 others, by 0.47 eV on average (23% of those formation energies) and up to 1.0. A state with fewer than two unpaired electrons had our DFT code's light search for lower electronic states, and its standard one lowered none of 180 such states. In 139 defects, VASP's r²SCAN levels on the same structures differed by 0.02 eV on average (0.8% of the first layer's HSE06 gap).", "notes": ["In charge −1 it lies 3.5 Å into the GaAs from interface 1, the (001) interface of GaAs under Al₀.₂₅Ga₀.₇₅As."], "conventions": "Edges, levels and orbitals count from each functional's own valence edge of GaAs, where that layer comes nearest to the defect. A formation energy has the Fermi level there, and exchanges atoms with H₂ molecules. Atoms keep their numbers in the clean stack. The near atoms' places count from the defect's centre, with z across the layers. Each is at its periodic image nearest that, so a bond may cross the cell's edge. An IAO charge is an atom's charge in our DFT code's intrinsic atomic orbitals. A distortion includes any shift of whole layers against each other, which so small a cell can exaggerate.", "band_edges_eV": {"HSE06": {"GaAs": {"valence": 0.0, "conduction": 1.25}, "Al₀.₂₅Ga₀.₇₅As": {"valence": -0.14, "conduction": 1.43}}, "HISS": {"GaAs": {"valence": 0.0, "conduction": 1.62}, "Al₀.₂₅Ga₀.₇₅As": {"valence": -0.15, "conduction": 1.8}}, "TASK": {"GaAs": {"valence": 0.0, "conduction": 1.56}, "Al₀.₂₅Ga₀.₇₅As": {"valence": -0.16, "conduction": 1.76}}, "r²SCAN": {"GaAs": {"valence": 0.0, "conduction": 0.85}, "Al₀.₂₅Ga₀.₇₅As": {"valence": -0.14, "conduction": 1.06}}, "G₀W₀ from HSE06, in the bulk crystal, on HSE06's scale, with no like correction to the defect's levels": {"known_error": "G₀W₀'s edges aren't shown to be better than the hybrids'. It has no vertex terms or vibrations, its gap of Si is 1.41 eV, or 26% over the 1.12 measured at room temperature, and a start from r²SCAN made seven crystals' gaps 6 to 15% narrower.", "GaAs": {"valence": -0.58, "conduction": 0.91}, "Al₀.₂₅Ga₀.₇₅As": {"valence": -0.73, "conduction": 1.11}}}, "lowest held charges as the Fermi level rises through the gap of GaAs": {"HSE06": ["+1", "−1"], "HISS": ["+1", "−1"], "TASK": ["+1", "−1"], "r²SCAN": ["+1", "−1"]}, "charge_transition_levels": [{"charges": "+1/0", "eV": {"HSE06": 1.24, "HISS": 1.43, "TASK": 1.22, "r²SCAN": 0.96}, "against GaAs": {"in the gap": ["HSE06", "HISS", "TASK"], "over the conduction edge": ["r²SCAN"]}, "in_HSE06": {"both_charges_can_be_the_lowest": false, "mass_weighted_distortion_angstrom_root_u": 2.9, "from the edges of GaAs, eV": {"over_valence": 1.24, "under_conduction": 0.01}, "from the edges of Al₀.₂₅Ga₀.₇₅As, eV": {"over_valence": 1.38, "under_conduction": 0.19}, "at the fixed atoms of charge +1": {"vertical_level_eV": 1.48, "relaxation_energy_eV": 0.24}, "at the fixed atoms of charge 0": {"vertical_level_eV": 0.88, "relaxation_energy_eV": 0.36}, "eV in a cell of twice the area": 1.29}}, {"charges": "+1/−1", "eV": {"HSE06": 0.8, "HISS": 1.03, "TASK": 0.78, "r²SCAN": 0.59}, "against GaAs": {"in the gap": ["HSE06", "HISS", "TASK", "r²SCAN"]}, "in_HSE06": {"both_charges_can_be_the_lowest": true, "mass_weighted_distortion_angstrom_root_u": 10.7, "note": "The two charges differ in their bonds, so the distortion and any relaxation energy include that rebonding, which may have a barrier.", "from the edges of GaAs, eV": {"over_valence": 0.8, "under_conduction": 0.45}, "from the edges of Al₀.₂₅Ga₀.₇₅As, eV": {"over_valence": 0.94, "under_conduction": 0.63}, "eV in a cell of twice the area": 0.81}}, {"charges": "0/−1", "eV": {"HSE06": 0.36, "HISS": 0.62, "TASK": 0.34, "r²SCAN": 0.22}, "against GaAs": {"in the gap": ["HSE06", "HISS", "TASK", "r²SCAN"]}, "in_HSE06": {"both_charges_can_be_the_lowest": false, "mass_weighted_distortion_angstrom_root_u": 10.7, "note": "The two charges differ in their bonds, so the distortion and any relaxation energy include that rebonding, which may have a barrier.", "from the edges of GaAs, eV": {"over_valence": 0.36, "under_conduction": 0.88}, "from the edges of Al₀.₂₅Ga₀.₇₅As, eV": {"over_valence": 0.5, "under_conduction": 1.07}, "eV in a cell of twice the area": 0.32}}], "U = E(q+1) + E(q−1) − 2E(q), in eV, by q": {"0": {"HSE06": -0.87, "HISS": -0.81, "TASK": -0.88, "r²SCAN": -0.73}}, "charge_states": [{"charge": "+1", "formation_energy_eV": {"HSE06": 0.82, "HISS": 0.65, "r²SCAN": 0.99}, "in_HSE06": {"net_spin_moment_mu_B": 0, "atoms": [{"atom": "H193", "bonds_angstrom": {"As70": 1.527, "Ga77": 1.882}, "bond_angles_degrees": [178.8], "iao_charge": -0.05}, {"atom": "As70", "bonds_angstrom": {"H193": 1.527, "Ga59": 2.47, "Ga76": 2.47, "Ga62": 2.47}, "bond_angles_degrees": [101.7, 101.7, 101.9, 115.9, 115.9, 116.1], "iao_charge": 0.11, "iao_charge_in_the_clean_stack": -0.08}, {"atom": "Ga77", "bonds_angstrom": {"H193": 1.882, "As85": 2.404, "As82": 2.404, "As65": 2.405}, "bond_angles_degrees": [96.1, 97.8, 97.9, 118.2, 118.2, 118.8], "iao_charge": 0.2, "iao_charge_in_the_clean_stack": 0.08}], "new_bonds_angstrom": {"As70–H193": 1.53, "Ga77–H193": 1.88}, "broken_bonds_angstrom": {"As70–Ga77": 3.41}, "largest_move_of_a_host_atom_angstrom": {"within 5 Å": 0.57, "beyond": 0.08}, "included_correction_for_periodic_images_eV": 0.04, "near_atoms_angstrom": {"H193": [0.01, -0.01, 0.02], "As70": [0.89, -0.9, -0.86], "Ga77": [-1.06, 1.06, 1.13], "Ga59": [2.18, 0.78, -2.14], "Ga62": [-0.79, -2.18, -2.14], "Ga76": [2.17, -2.17, 0.83], "As65": [-2.21, 2.2, -0.65], "As85": [0.7, 2.22, 2.27], "As82": [-2.22, -0.71, 2.27], "As53": [0.68, 2.16, -3.48], "As50": [-2.16, -0.68, -3.48], "As67": [3.51, 2.16, -0.62], "As66": [-2.16, -3.52, -0.62], "Ga61": [-0.72, 3.59, -2.05], "Ga57": [-3.59, 0.71, -2.06], "As84": [3.51, -0.67, 2.22], "As86": [0.66, -3.51, 2.22]}}, "change of HSE06's formation energy in a cell of twice the area, eV": 0.02, "higher_forms_without_the_electronic_search": {"r²SCAN": [{"eV_higher": 0.05, "net_spin_moment_mu_B": 0, "new_bonds_angstrom": {"Ga74–H193": 1.84, "As82–H193": 1.54}, "broken_bonds_angstrom": {"Ga74–As82": 3.38}}, {"eV_higher": 0.49, "net_spin_moment_mu_B": 0, "new_bonds_angstrom": {"As82–H193": 1.51}, "broken_bonds_angstrom": {"As82–Ga89": 3.07}}]}}, {"charge": "0", "formation_energy_eV": {"HSE06": 2.05, "HISS": 2.08, "r²SCAN": 1.95}, "in_HSE06": {"net_spin_moment_mu_B": 1, "atoms": [{"atom": "H193", "bonds_angstrom": {"Ga77": 1.67, "As70": 1.706}, "bond_angles_degrees": [177.1], "iao_charge": -0.07}, {"atom": "As70", "bonds_angstrom": {"H193": 1.706, "Ga76": 2.415, "Ga62": 2.425, "Ga59": 2.425}, "bond_angles_degrees": [97.9, 98.0, 99.5, 117.9, 117.9, 117.9], "iao_charge": -0.02, "iao_charge_in_the_clean_stack": -0.08}, {"atom": "Ga77", "bonds_angstrom": {"H193": 1.67, "As65": 2.42, "As85": 2.429, "As82": 2.429}, "bond_angles_degrees": [101.4, 103.9, 104.0, 114.9, 115.1, 115.1], "iao_charge": 0.06, "iao_charge_in_the_clean_stack": 0.08}], "new_bonds_angstrom": {"As70–H193": 1.71, "Ga77–H193": 1.67}, "broken_bonds_angstrom": {"As70–Ga77": 3.38}, "largest_move_of_a_host_atom_angstrom": {"within 5 Å": 0.56, "beyond": 0.1}, "hirshfeld_spins": {"As70": 0.33, "Ga77": 0.19, "H193": 0.05}, "hyperfine_couplings_MHz": [{"atom": "Ga77", "isotope": "Ga-69", "isotropic": 1050.9, "principal_values": [986.0, 986.3, 1180.5]}, {"atom": "As70", "isotope": "As-75", "isotropic": 305.1, "principal_values": [177.8, 178.6, 558.8]}, {"atom": "As65", "isotope": "As-75", "isotropic": 71.0, "principal_values": [63.2, 66.2, 83.6]}, {"atom": "As85", "isotope": "As-75", "isotropic": 31.3, "principal_values": [22.6, 24.5, 46.9]}], "localised_orbitals": [{"eV": 0.93, "spin": "up", "filling": 1.0, "share_on_the_near_atoms": 0.71, "largest_shares": {"As70": 0.27, "H193": 0.15, "Ga77": 0.12}}], "included_correction_for_periodic_images_eV": 0.0, "near_atoms_angstrom": {"H193": [0.0, 0.0, 0.0], "Ga77": [-0.95, 0.95, 1.0], "As70": [1.0, -1.0, -0.95], "Ga59": [2.19, 0.74, -2.14], "Ga62": [-0.75, -2.19, -2.14], "Ga76": [2.17, -2.18, 0.81], "As65": [-2.22, 2.22, -0.62], "As85": [0.66, 2.23, 2.28], "As82": [-2.23, -0.66, 2.28], "As53": [0.68, 2.15, -3.46], "As50": [-2.15, -0.68, -3.46], "As67": [3.5, 2.15, -0.62], "As66": [-2.16, -3.51, -0.62], "Ga61": [-0.74, 3.57, -2.03], "Ga57": [-3.58, 0.73, -2.03], "As84": [3.49, -0.66, 2.21], "As86": [0.66, -3.5, 2.21]}}, "change of HSE06's formation energy in a cell of twice the area, eV": 0.07, "higher_forms_without_the_electronic_search": {"HSE06": [{"eV_higher": 0.07, "net_spin_moment_mu_B": 1, "new_bonds_angstrom": {"As82–H193": 1.62}}], "r²SCAN": [{"eV_higher": 0.1, "net_spin_moment_mu_B": 1, "new_bonds_angstrom": {"Ga74–H193": 1.66, "As82–H193": 1.73}, "broken_bonds_angstrom": {"Ga74–As82": 3.39}}, {"eV_higher": 0.15, "net_spin_moment_mu_B": 1, "new_bonds_angstrom": {"As70–H193": 1.62}}, {"eV_higher": 0.2, "net_spin_moment_mu_B": 1, "new_bonds_angstrom": {"Ga94–H193": 1.82}}]}}, {"charge": "−1", "formation_energy_eV": {"HSE06": 2.42, "HISS": 2.7, "r²SCAN": 2.17}, "in_HSE06": {"net_spin_moment_mu_B": 0, "atoms": [{"atom": "H193", "bonds_angstrom": {"Ga94": 1.668}, "iao_charge": -0.19}, {"atom": "Ga94", "bonds_angstrom": {"H193": 1.668, "As82": 2.436, "As86": 2.436, "As98": 2.438}, "bond_angles_degrees": [86.9, 86.9, 87.8, 119.6, 119.7, 120.0], "iao_charge": 0.08, "iao_charge_in_the_clean_stack": 0.08}, {"atom": "As102", "bonds_angstrom": {"Ga109": 2.438, "Ga108": 2.439, "Ga91": 2.443}, "bond_angles_degrees": [103.6, 103.6, 104.0], "iao_charge": -0.15, "iao_charge_in_the_clean_stack": -0.08}], "new_bonds_angstrom": {"Ga94–H193": 1.67}, "broken_bonds_angstrom": {"Ga94–As102": 2.89}, "largest_move_of_a_host_atom_angstrom": {"within 5 Å": 0.68, "beyond": 0.11}, "included_correction_for_periodic_images_eV": 0.03, "near_atoms_angstrom": {"As70": [0.68, -0.67, -0.62], "Ga77": [-0.72, 0.78, 0.78], "Ga62": [-0.74, -2.09, -2.04], "Ga59": [2.1, 0.74, -2.04], "Ga76": [2.14, -2.08, 0.78], "As65": [-2.15, 2.18, -0.65], "As82": [-2.2, -0.57, 2.17], "As85": [0.7, 2.16, 2.22], "As50": [-2.15, -0.67, -3.46], "As53": [0.68, 2.15, -3.47], "As66": [-2.15, -3.5, -0.63], "As67": [3.52, 2.16, -0.63], "Ga57": [-3.58, 0.74, -2.03], "Ga61": [-0.73, 3.58, -2.06], "As84": [3.51, -0.65, 2.22], "Ga94": [-1.13, -2.48, 3.23], "As86": [0.79, -3.55, 2.17], "Ga91": [2.03, 0.67, 3.69], "H193": [-2.09, -3.44, 2.25], "As102": [0.53, -0.82, 4.91], "Ga109": [-0.68, 0.68, 6.4], "As98": [-2.19, -3.55, 5.15], "Ga108": [2.03, -2.04, 6.4]}}, "change of HSE06's formation energy in a cell of twice the area, eV": 0.03, "higher_forms_without_the_electronic_search": {"r²SCAN": [{"eV_higher": 0.78, "net_spin_moment_mu_B": 0, "new_bonds_angstrom": {"As82–H193": 1.69}}, {"eV_higher": 1.04, "net_spin_moment_mu_B": 0, "new_bonds_angstrom": {"Ga77–H193": 1.54}, "broken_bonds_angstrom": {"As70–Ga77": 3.76}}]}}], "agreement_of_the_functionals": {"formation_energies_of_one_sign": "3 of 3"}, "run_times": ["r²SCAN relaxation in our DFT code (192 atoms): 116 s on 16 vCPUs (AMD EPYC).", "search of the defect's forms with the learned potential PET-MAD, 2 runs (193 atoms): 142 to 297 s each on 16 vCPUs (AMD EPYC).", "r²SCAN single point with a search for lower states in our DFT code (192 atoms): 127 s on 32 vCPUs (AMD EPYC).", "r²SCAN rough single points on the proposed forms in our DFT code, 4 runs (193 atoms): 284 to 319 s each on 16 vCPUs (AMD EPYC 9755).", "r²SCAN relaxation in our DFT code, 33 runs (193 atoms): 12 to 28 s each on one H100.", "relaxations with a learned potential, and not DFT, 6 runs (193 atoms): 5 to 12 s each on one shared H100.", "r²SCAN single point with a search for lower states in our DFT code, 3 runs (193 atoms): 15 to 21 s each on one H100.", "HSE06 relaxation in our DFT code (192 atoms): 215 s on 32 vCPUs (AMD EPYC).", "HSE06 single point with a search for lower states in our DFT code, 6 runs (192 to 193 atoms): 54 to 77 s each on one H100.", "HSE06 relaxation in our DFT code, 7 runs (193 to 385 atoms): 21 to 121 s each on one H100.", "HISS single point with a search for lower states in our DFT code, 4 runs (192 to 193 atoms): 69 to 85 s each on one H100.", "TASK single point with a search for lower states in our DFT code, 3 runs (193 atoms): 15 to 22 s each on one H100.", "TASK single point with a search for lower states in our DFT code (192 atoms): 129 s on 32 vCPUs (AMD EPYC).", "HSE06 relaxation in our DFT code (384 atoms): 46 s on one H200."]}